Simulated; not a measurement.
{"formula": "Tb12Os5C15", "space_group": "P-62m", "property": "Bader charges", "method": {"name": "r²SCAN, with Bader's analysis of the density", "program": "our DFT code", "known_error": "In our tests on ten compounds of lanthanides with 4f in the core, our DFT code's charge on the lanthanide was 0.03 to 0.08 e higher than VASP's, and no other element's differed by more."}, "notes": ["Sites are numbered by element in the order of the structure's list, and are given only where an element's atoms differ by 0.05 e or more.", "A Bader charge is not an oxidation state: in a salt it's usually smaller, and in an alloy it also counts how the atoms share the space.", "Our own script averages the atoms' charges, and gives any maximum of the density on a bond between two like atoms of a non-metal or metalloid to those atoms.", "Electrons between the atoms, as in an electride, count as an atom's unless the density has a maximum there.", "The values leave out spin–orbit coupling.", "The remaining notes are on the crystal's structure and ground state.", "Tb is calculated as trivalent, with its 4f electrons held in the core, so their moment and levels are left out. Its PAW file is pslibrary's, regenerated with an added f projector that was set by agreement with VASP.", "The ground state's values with spin–orbit coupling are our DFT code's without it, plus the changes that VASP finds in r²SCAN, since our DFT code can't add it with our PAW files that hold 4f electrons in the core."], "caution": "The crystal's structure or ground state is in some doubt; see the notes after the results.", "structure": {"cell": {"a": 10.713, "c": 5.101}, "sites": [["Tb", "3f", 0.2064, 0, 0], ["Tb", "3f", 0.5656, 0, 0], ["Tb", "6k", 0.1839, 0.4559, 0.5], ["Os", "2c", "1/3", "2/3", 0], ["Os", "3g", 0.8392, 0, 0.5], ["C", "3g", 0.2068, 0, 0.5], ["C", "3g", 0.5408, 0, 0.5], ["C", "3g", 0.6651, 0, 0.5], ["C", "6j", 0.1855, 0.4697, 0]], "relaxed_in": "r²SCAN", "starting_structure": "a calculated one from the Materials Project"}, "values": {"mean_charges_e": {"Tb": 1.7, "Os": -0.05, "C": -1.34}, "charges_of_unlike_sites_e": {"Tb1": 1.67, "Tb2": 1.82, "Tb3": 1.66, "C1": -1.53, "C2": -1.01, "C3": -1.05, "C4": -1.57}, "mean_basin_volumes_Å3": {"Tb": 16.2, "Os": 21.9, "C": 13.6}}, "ground_state": {"method": "r²SCAN", "program": "our DFT code", "energy_above_hull_meV_per_atom": 0, "magnetic_order_without_4f_moments": "ferromagnetic", "kind_of_order_is_decided_in_this_method": false}, "notes_on_the_results": {"notes": ["The remaining notes are on the crystal's structure and ground state.", "The magnetic order is undecided, since a rougher run with opposed spins, which are slight within the atomic spheres, ended near or below parallel spins and wasn't followed up. DFT often gives a metal weak moments, outside its 4f shells, that the real one lacks, so this one's may not be real. In the real crystal, ordered 4f spins can induce such weak moments, and set their order."]}, "run_times": {"this_property": ["Our DFT code, r²SCAN single point with Bader charges (32 atoms, 250 k-points, spin-polarised): 2.9 min on 16 vCPUs (AMD EPYC)."]}}